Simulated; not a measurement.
{"formula": "Nb", "space_group": "P6_3/mmc", "property": "orbital make-up of the electronic states", "method": {"name": "r²SCAN, with Löwdin's projections of the states", "program": "our DFT code", "known_error": "In our tests on 61 crystals, our DFT code and VASP agreed within 0.05 eV on a centre and 1 point on a share nine times in ten, but another choice of orbitals often changes a share by 10 to 60% of itself, and typically moves a centre by 0.1 eV, or by 0.3 for an early metal's d and 0.7 for a metal's p."}, "notes": ["Our DFT code projects the states on free atoms' orbitals, made orthogonal by Löwdin's method, and our own script averages over energy, so counts and shares are approximate.", "A shell's centre is the mean energy of the middle 80% of its filled states, over all its element's atoms, and its marks are the means around their 10% and 90% points. Its count includes its share of the bonds, so a formally empty shell has one too.", "Energies are from the Fermi level, and states are counted down to −17 eV. A shell may have gaps between its marks, so its centre is a mean and needn't be a level. Weight in a distant band can pull a mark far out, and the centre too.", "Densities of states are of both spins, and are converged to about 5%, except beside narrow peaks and in dips. Those at the Fermi level are averaged over about 0.1 eV, so beside a steep edge they take in its tail.", "The rest of the states lies in shells that aren't named, such as most elements' outer s, or in no orbital, as between the atoms. Most metals' empty p shells aren't projected on, so their neighbours' counts and shares take in part of that weight."], "caution": "The crystal's structure or ground state is in some doubt; see the notes after the results.", "structure": {"cell": {"a": 5.477, "c": 8.65}, "sites": [["Nb", "2a", 0, 0, 0], ["Nb", "4f", "1/3", "2/3", 0.062], ["Nb", "6h", 0.8292, 0.6584, 0.25]], "relaxed_in": "r²SCAN", "starting_structure": "a calculated one from the Alexandria database"}, "values": {"filled_shells": {"Nb 4d": {"electrons_per_atom": 4.2, "centre_eV": -1.73, "lower_mark_eV": -3.4, "upper_mark_eV": -0.4}}, "states_at_the_fermi_level_per_eV_per_atom": 0.65, "mean_states_per_eV_per_atom_in_ranges_from_the_fermi_level": {"−1.5 to 0 eV": 1.45, "−0.3 to 0 eV": 1.03, "0 to 0.3 eV": 0.5, "0 to 1.5 eV": 0.97}, "shares_at_the_fermi_level_percent": {"Nb 4d": 85, "the rest": 15}, "states_at_the_fermi_level_per_eV_per_atom_of_its_element": {"Nb 4d": 0.55}}, "ground_state": {"method": "r²SCAN", "program": "our DFT code", "energy_above_hull_meV_per_atom": 143, "magnetic_order": "none"}, "notes_on_the_results": {"notes": ["Within 1.5 eV of the Fermi level the density of states, per eV and atom and averaged over about 0.1 eV, is highest (1.82) at −1.30 eV. It stays above half of that from −2.28 to −0.12 eV, which reaches beyond those 1.5 eV. Within 1.5 eV of the Fermi level it is lowest (0.47) at +0.15 eV.", "The remaining notes are on the crystal's structure and ground state.", "Another structure of this formula, a measured one (COD 9008546) in space group Im-3m, lies 143 meV per atom below the crystal."]}, "run_times": {"this_property": ["Our DFT code, r²SCAN single point with density of states (12 atoms, 256 k-points, 1,568-point k-mesh for the density of states): 17 s on 16 vCPUs (AMD EPYC)."]}}